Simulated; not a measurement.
{"property": "capture of carriers at a defect's level", "host": "β-Ga₂O₃", "formula": "Ga2O3", "space_group": "C2/m", "defect": "P on a site of O", "symbol": "P_O", "level": "(+7/+6)", "lies_on": "site 2 of O's 3 kinds (4 Ga at a mean 2.01 Å in the crystal), and after taking an electron on site 3 of O's 3 kinds (3 Ga at a mean 1.87 Å in the crystal)", "method": "Every value is calculated by DFT, and not measured, in our plane-wave PAW DFT code. Each is under its method's name: the screened hybrid HSE06; DD-r²SCAN, which is r²SCAN with a share of 1/ε∞ = 0.265 of unscreened exact exchange; the middle-range hybrid HISS; or plain r²SCAN, whose gap is too narrow. The cell has 170 sites, on r²SCAN's lattice, with one mean-value k-point and smooth cutoffs centred on 510 eV (HSE06 and HISS) and 540 eV (DD-r²SCAN and r²SCAN). Each charge's start came from a search of many sites, shapes and spins in r²SCAN and HSE06. HSE06 relaxed those starts. To find two states that a downhill path joins, one charge's structure is then given the other charge and relaxed. Each method relaxed both states at those spins, and followed each along the line through the minima, with closed shells kept unpolarised. Lower electronic states were searched for at both minima's structures, and not at the other points. The points take a looser SCF tolerance than the default, which moved a test's energy by under 0.2 meV. Where the carrier leaves its orbital on the defect, the difference of the two curves is extended as a straight line. Levels have Kumagai and Oba's correction (Phys. Rev. B 89, 195205), and count from that method's own band edges. The ions beyond the cell are added, as a second vibration that a point charge displaces, to the relaxation energies, Huang–Rhys factors, light, barriers and cross-sections. Cross-sections follow Alkauskas, Yan and Van de Walle (Phys. Rev. B 90, 075202), on each method's anharmonic curves. All take HSE06's electron–phonon coupling with the bands within 26 meV of the edge, uncorrected for the cell's charge, and a point charge's Sommerfeld factor at HSE06's harmonic mean mass. That analysis is by our own code. There is no spin–orbit coupling, dispersion term, vibrational entropy or narrowing of the gap by vibrations.", "lab_check": {"result": "This kind missed most of the marks that were set before it was compared with measurements. Only its levels passed. The figures are HSE06's, mostly for Si, Ge and GaN, and no gate oxide or silicon nitride was checked.", "levels": "Passed in HSE06 and DD-r²SCAN, and missed in the other two. 55 of 57 were found, and missed by 0.13 eV on average (10% of the gap), and by up to 0.67. DD-r²SCAN's missed by 0.13, HISS's by 0.18 and r²SCAN's by 0.28. Differences within a host missed by 0.14 eV, which is 90% of their mean size, though those over 0.2 eV had the right sign in 93% of pairs. The only three in oxides (Ga₂O₃ and ZnO) were all about 0.4 eV too shallow (34 to 71% of their depth). HSE06's gaps of GaN and AlN are 8% too narrow, and the other hybrids' 5 to 16% too wide. Oxides' gaps may be further off.", "relaxation_energies": "Missed. 20 were too large by 0.17 eV on average (53% of the measured mean), as an offset and not a factor, and the other hybrids' were larger still. In GaN about 0.07 eV of that comes from how the measured ones are defined. Changes within a host were good to 28%, and those over 0.1 eV had the right sign in 96% of pairs. Ten phonon energies were 37% too low, largely as they leave out the ions beyond the cell.", "light": "Missed. All 16 energies were too low, by 0.45 eV on average (17%; DD-r²SCAN's missed by 12% and HISS's by 11%) and by up to 1.3 in ZnO, though changes over 0.2 eV within a host all had the right sign. Ten widths in GaN were within 11% on average, but their order was unreliable.", "cross_sections": "Missed badly. 30 of 44 got a value. The 16 that release under three times their relaxation energy were off by a median factor of 10, and by up to 10⁵. The other 14 were off by a median factor of about 6,000, and by up to 10¹⁰ or more, nearly all too low, as were all 7 at attractive centres.", "barriers": "Missed. The cross-sections' own had a value for only 11, which missed by 0.02 eV on average, or as much as their size. Of the 16 classical barriers on the curves, 8 were under 0.1 eV, and the rest were 0.12 to 2.3 eV. So a high barrier or a small cross-section here doesn't show that the real capture is slow."}, "known_error": "A random sample, of 69 levels of 25 defects, was repeated in HSE06 in a cell about twice as large, at one k-point. In gaps over 2 eV the levels moved by 0.3% of the gap on average, the relaxation energies by 1.5% of their mean and the barriers by 5% of theirs. In narrower gaps those were 1.3%, 7% and 27%, the last mostly in a few cases. Cross-sections typically moved under twofold, but at worst by over 10⁵ (in Ge). By the later, fuller set of those repeats, about one in nine distances between the minima, and one in seven Huang–Rhys factors, moved by 10% or more. Searching 26 crossings in all coordinates changed their barriers by about 20% of their mean, and lowered 5 by over 0.1 eV. In a small cell, VASP's HSE06 repeated 172 sums of the two relaxation energies to 0.3% of their mean in the wider gaps, and to 0.5% in the narrower. In one more it ended in another electronic state, and was 55% higher. A barrier that rests on an extended curve is rough. Searching 47 defects again, with three times the random moves, found a state that was over 0.1 eV lower at 5 of their 154 stable charges (3%), all in oxides.", "definitions": "Q is the mass-weighted distance along the straight line from the higher charge's minimum (x = 0) to the lower's (x = 1). A charge's relaxation energy is its energy at the other's structure above its own minimum. Its phonon energy is from the cell's curvature along Q about that minimum, and its Huang–Rhys factor counts the phonons in its relaxation. A barrier on the curves is the least classical energy at which the two states meet, with the carrier at its band's edge. Tunnelling or a crossing off the line can make a real activation energy far lower, and a repulsive centre's field adds to it. Marcus's is (released − λ)²/4λ, for the mean relaxation energy λ, where the two are within twofold. A capture is inverted if it releases more than the final charge's relaxation energy. Light's energies are vertical ones, between the level and that band's edge. They're given where they lie in the gap and both charges keep the carrier on the defect, and don't show that it glows. A width is at half height, for a Gaussian. It takes one vibration along the line for all those in the cell, and so is narrower than they would give wherever soft and stiff ones both take part. A cross-section is for direct capture by many phonons alone, into one final structure, and is the coefficient over √(3kT/m), with the density-of-states mass. It leaves out capture through excited or hydrogen-like states, other vibrations, Auger capture and light, so a real one can be far larger. The carrier is taken to be in its band, though many oxides trap holes by themselves. A host's atom between the sites, with an empty site beside it, has sometimes just swung aside by about 1 Å, with its bonds whole. A small v is a vacancy.", "notes_with_values_in_HSE06_unless_they_name_another_method": ["In this host HSE06 traps a hole with no defect, about 0.24 eV from its band's edge. So a defect binds one only by as much as its level is deeper than that.", "Some of these results are doubtful; see the notes after them."], "band_gap_eV": {"HSE06": 4.21, "DD-r²SCAN": 5.54, "HISS": 5.39, "r²SCAN": 3.02}, "level_above_valence_band_eV": {"HSE06": 1.67, "DD-r²SCAN": 2.34, "HISS": 2.33, "r²SCAN": 0.63}, "distance_between_the_minima_u½Å": {"HSE06": 13.48, "DD-r²SCAN": 13.31, "HISS": 13.11, "r²SCAN": 13.87}, "longest_move_of_an_atom_Å": {"HSE06": 1.77, "DD-r²SCAN": 1.76, "HISS": 1.73, "r²SCAN": 1.8}, "part_of_each_relaxation_energy_from_ions_beyond_the_cell_eV": 0.3, "states": [{"charge": 7, "net_spin_μB": 0, "structure_in_HSE06": "One Ga lies between the sites, with 4 O at 1.79 to 2.01 Å. One O lies between the sites, with 1 P at 1.58 Å, 2 Ga at 1.97 to 2.00 Å and 1 O at 2.34 Å. One Ga lies between the sites, with 5 O at 1.79 to 2.31 Å. One O lies between the sites, with 1 P at 1.50 Å, 1 Ga at 1.97 Å and 3 O at 2.51 to 2.52 Å. One P lies between the sites, with 4 O at 1.50 to 1.58 Å and 1 Ga at 2.51 Å. A 4-fold site of Ga is empty, 1.12 Å from the Ga, 3.92 Å from the O and 5.24 Å from the Ga. A 4-fold site of O is empty, 2.97 Å from the Ga, 3.94 Å from the O and 5.45 Å from the Ga. A 3-fold site of O is empty, 5.66 Å from the Ga, 1.15 Å from the O and 1.91 Å from the Ga. A 4-fold site of Ga is empty, 4.87 Å from the Ga, 1.38 Å from the O and 1.08 Å from the Ga. A 3-fold site of O is empty, 4.11 Å from the Ga, 2.11 Å from the O and 2.91 Å from the Ga. Of the host's other atoms, these have drawn together: Ga–Ga from 3.45 to 2.82 Å, Ga–O from 3.48 to 2.21 Å and Ga–Ga from 3.45 to 2.82 Å. Of the host's other atoms, these have drawn apart: Ga–O from 1.94 to 3.12 Å and Ga–O from 2.01 to 2.92 Å.", "relaxation_energy_eV": {"HSE06": 2.5, "DD-r²SCAN": 2.6, "HISS": 2.65, "r²SCAN": 2.16}, "phonon_energy_meV": {"HSE06": 32, "DD-r²SCAN": 33, "HISS": 33, "r²SCAN": 31}, "Huang_Rhys_factor": {"HSE06": 73.0, "DD-r²SCAN": 74.0, "HISS": 75.0, "r²SCAN": 64.0}}, {"charge": 6, "net_spin_μB": 1, "structure_in_HSE06": "One Ga lies between the sites, with 4 O at 1.79 to 1.96 Å. One Ga lies between the sites, with 4 O at 1.80 to 2.03 Å. One P lies between the sites, with 4 O at 1.51 to 1.57 Å. A 4-fold site of Ga is empty, 1.12 Å from the Ga, 4.24 Å from the Ga and 1.94 Å from the P. A 6-fold site of Ga is empty, 4.38 Å from the Ga, 1.14 Å from the Ga and 1.75 Å from the P. A 3-fold site of O is empty, 5.78 Å from the Ga, 4.09 Å from the Ga and 3.24 Å from the P. Of the host's other atoms, these have drawn apart: Ga–O from 1.94 to 2.56 Å and O–Ga from 1.94 to 2.56 Å.", "relaxation_is_a_rough_one_from_an_extended_curve_in": "HSE06, DD-r²SCAN, HISS and r²SCAN", "relaxation_energy_eV": {"HSE06": 2.43, "DD-r²SCAN": 2.79, "HISS": 2.88, "r²SCAN": 2.56}, "phonon_energy_meV": {"HSE06": 29, "DD-r²SCAN": 29, "HISS": 29, "r²SCAN": 28}, "Huang_Rhys_factor": {"HSE06": 78.0, "DD-r²SCAN": 89.0, "HISS": 92.0, "r²SCAN": 84.0}}], "electron_capture": {"reaction": "P_O(+7) + e⁻ → P_O(+6)", "centre": "attractive", "energy_released_eV": {"HSE06": 2.54, "DD-r²SCAN": 3.21, "HISS": 3.06, "r²SCAN": 2.39}, "barrier_rests_on_an_extended_curve_in": "HSE06, DD-r²SCAN, HISS and r²SCAN", "barrier_on_the_curves_eV": {"HSE06": 0.01, "DD-r²SCAN": 0.07, "HISS": 0.01, "r²SCAN": 0.01}, "Marcus's_barrier_eV": {"HSE06": 0.0, "DD-r²SCAN": 0.02, "HISS": 0.01, "r²SCAN": 0.0}, "doubts_on_the_cross_section": "A value over 1.6e-13 cm² passes what s-wave scattering allows at 300 K, so it only shows that the capture is very fast.", "direct_multiphonon_cross_section_at_300_K_cm²": {"HSE06": 1.3e-11, "DD-r²SCAN": 2.2e-12, "HISS": 9.3e-12, "r²SCAN": 1.3e-11}, "its_range_among_the_hybrids_in_decades": 0.8, "in_HSE06": {"coupling_eV_per_u½Å": 0.034, "coupling_taken_at": "P_O(+6)", "Sommerfeld_factor_at_300_K": 54.0, "coefficient_at_300_K_cm³_per_s": 0.0003, "cross_section_cm²": {"150 K": 2.7e-11, "450 K": 8.3e-12}, "its_activation_energy_near_300_K_eV": -0.03}}, "hole_capture": {"reaction": "P_O(+6) + h⁺ → P_O(+7)", "centre": "repulsive", "energy_released_eV": {"HSE06": 1.67, "DD-r²SCAN": 2.34, "HISS": 2.33, "r²SCAN": 0.63}, "barrier_on_the_curves_eV": {"DD-r²SCAN": 0.04, "HISS": 0.06}, "Marcus's_barrier_eV": {"HSE06": 0.07, "DD-r²SCAN": 0.01, "HISS": 0.02, "r²SCAN": 0.32}, "doubts_on_the_cross_section": "In HSE06 and HISS the curves cross close to the minimum at which the coupling was taken, where a coupling that is linear in the move vanishes, so the cross-section may be off tenfold or more, mostly by being too small. A point charge overstates the repulsion of so heavy or weakly screened a carrier.", "direct_multiphonon_cross_section_at_300_K_cm²": {"HSE06": "under 1e-24", "HISS": "under 1e-24", "r²SCAN": "under 1e-24"}, "in_HSE06": {"coupling_eV_per_u½Å": 0.0089, "coupling_taken_at": "P_O(+6)", "Sommerfeld_factor_at_300_K": 1.3e-20}}, "agreement_between_methods": {"the_level_lies": {"in the gap's lower half": "HSE06, DD-r²SCAN, HISS and r²SCAN"}, "the_lower_barrier_on_the_curves_is": {"the electron's": "HSE06 and r²SCAN", "neither, within 0.05 eV or both too high": "DD-r²SCAN and HISS"}, "the_electron's_capture_is": {"inverted": "HSE06, DD-r²SCAN and HISS", "not inverted": "r²SCAN"}, "the_hole's_capture_is": {"not inverted": "HSE06, DD-r²SCAN, HISS and r²SCAN"}, "range_of_λ_among_the_hybrids_as_percent_of_its_mean": 11}, "atoms_in_HSE06": {"orbital_that_takes_the_carrier": "By Löwdin's projections at x = 0.5 and one k-point, which can make like atoms differ, it has 36% on Ga4 (mostly p), 14% on Ga2 (mostly p) and 6% on O2 (mostly p), and 7% on the half of the atoms that is furthest from the defect.", "bonds_and_near_distances_that_change_most_Å_from_+7_to_+6": ["Ga4–O2 1.997 → 3.307", "Ga2–O9 1.986 → 3.189", "Ga2–O10 2.306 → 3.179", "Ga5–O9 2.918 → 2.093", "Ga2–Ga4 3.52 → 2.89", "Ga3–O1 1.971 → 2.484", "Ga4–P1 2.514 → 2.963"], "columns": "atom | place at x = 0, in Å from the defect's middle | move to x = 1, in Å | moments at x = 0 and 1, in μB | Bader charges likewise", "nearest_atoms": ["O1 | -0.08 0.10 1.33 | 0.77 -0.62 0.71 | 0.00 0.00 | -1.53 -1.55", "Ga1 | 3.20 -0.52 0.51 | 0.07 -0.01 0.12 | 0.00 0.00 | 2.00 2.00", "P1 | 0.06 -0.68 0.07 | 0.31 0.15 0.51 | 0.00 0.01 | 3.87 3.87", "O2 | -1.06 -0.38 -1.00 | 0.58 1.10 1.26 | 0.00 0.04 | -1.48 -1.50", "Ga2 | -1.45 1.12 -2.23 | 0.29 -0.22 0.72 | 0.00 0.27 | 2.02 1.64", "O3 | -0.26 -2.17 0.27 | -0.20 0.38 -0.01 | 0.00 0.04 | -1.51 -1.50", "O4 | 1.49 -0.50 -0.52 | 0.14 -0.02 0.17 | 0.00 0.00 | -1.52 -1.52", "O5 | -2.08 2.52 -1.31 | -0.01 -0.09 -0.20 | 0.00 0.02 | -1.31 -1.30", "O6 | 3.24 1.01 1.45 | 0.07 0.05 0.00 | 0.00 0.00 | -1.31 -1.31", "O7 | 3.22 -2.08 1.40 | 0.07 -0.04 0.04 | 0.00 0.00 | -1.31 -1.31", "O8 | 0.30 1.01 -2.74 | -0.01 -0.09 0.14 | 0.00 0.04 | -1.33 -1.32", "Ga3 | -1.60 -0.42 2.47 | -0.14 -0.11 0.07 | 0.00 0.00 | 2.00 1.97", "O9 | -3.30 0.84 -2.91 | -0.55 0.10 -0.32 | 0.00 0.01 | -1.33 -1.34", "Ga4 | -1.00 -2.30 -1.54 | -0.15 0.30 0.04 | 0.00 0.27 | 1.98 1.65", "O10 | -1.51 2.41 -4.14 | 0.00 0.07 -0.11 | 0.00 0.00 | -1.34 -1.33", "O11 | -1.46 -0.52 -4.11 | -0.09 -0.01 0.02 | 0.00 0.06 | -1.34 -1.34", "Ga5 | -6.01 1.02 -3.96 | 0.21 -0.03 -0.01 | 0.00 0.00 | 2.03 2.06"]}, "curves_in_HSE06": {"columns": "x | Q in u½Å | the cell's energy in eV above its own minimum, of P_O(+7) | of P_O(+6). Brackets mark a point that the curve leaves out, as one charge's electrons are changing their state there or before it, and a dash one that wasn't obtained.", "points": ["-0.29 | -3.94 | 2.618 | (4.028)", "-0.22 | -2.99 | 1.420 | (2.852)", "-0.15 | -2.05 | 0.622 | (2.064)", "-0.09 | -1.19 | 0.195 | (1.638)", "0.00 | 0.00 | 0.000 | (1.425)", "0.10 | 1.35 | 0.195 | (1.552)", "0.20 | 2.70 | 0.657 | (1.818)", "0.30 | 4.04 | 1.212 | 1.996", "0.40 | 5.39 | 1.711 | 2.007", "0.50 | 6.74 | 2.057 | 1.837", "0.60 | 8.09 | 2.212 | 1.498", "0.70 | 9.44 | 2.205 | 1.038", "0.80 | 10.78 | 2.120 | 0.551", "0.90 | 12.13 | 2.075 | 0.160", "1.00 | 13.48 | 2.205 | 0.000", "1.10 | 14.79 | 2.622 | 0.189", "1.17 | 15.77 | 3.194 | 0.623", "1.25 | 16.83 | 4.109 | 1.423", "1.33 | 17.88 | 5.393 | 2.626"]}, "host_crystal": {"primitive_cell_Å": ["0.0000 3.0398 0.0000", "-1.3888 0.0000 5.6410", "6.1283 -1.5199 0.0022"], "supercell_matrix": [[-2, -2, -1], [-4, 1, 0], [1, -1, -2]], "nearest_image_Å": 12.6, "means_over_directions_in_r²SCAN": {"optical_permittivity": 3.78, "static_permittivity": 11.0, "mean_longitudinal_optical_phonon_meV": 80}, "masses_of_one_band_and_valley_in_HSE06": {"electron": {"density_of_states": 0.27, "harmonic_mean": 0.27}, "hole": {"density_of_states": 3.7, "harmonic_mean": 3.6}}}, "notes_on_the_results": {"notes_with_values_in_HSE06_unless_they_name_another_method": ["In P_O(+7), P has left its site.", "The search for starts, in HSE06 or r²SCAN, met a state well under its own lowest P_O(+7), at this charge or another, in which the host had rearranged further or another defect had formed. That state wasn't taken as a start.", "In P_O(+6), P has left its site.", "The search for starts, in HSE06 or r²SCAN, met a state well under its own lowest P_O(+6), at this charge or another, in which the host had rearranged further or another defect had formed. That state wasn't taken as a start.", "In P_O(+6) the parts have moved apart.", "In HSE06, DD-r²SCAN, HISS and r²SCAN the charge correction of P_O(+7) is large or fits poorly, so the level is less sure.", "In HSE06, DD-r²SCAN, HISS and r²SCAN the charge correction of P_O(+6) is large or fits poorly, so the level is less sure.", "In HSE06, DD-r²SCAN and r²SCAN a curve has a hump between the minima, so the straight line is a poor path, and its barriers, phonon energies and cross-sections may be far off.", "In HISS an atom moves by over 0.6 Å, so one straight vibration describes the change only roughly."]}, "run_times": ["HSE06 relaxation and search for lower electronic states in our DFT code, 3 runs (170 atoms): 20 to 44 s each on one H100.", "HSE06 in our DFT code: both charges' relaxations, the points of both curves, and the searches for lower electronic states (170 atoms): 245 s on one H100.", "HSE06 relaxation of the perfect supercell, and band edges in the primitive cell, in our DFT code (170 atoms): 19 s on one H200.", "HSE06 electron–phonon couplings with the band edges in our DFT code (170 atoms): 116 s on one H100.", "DD-r²SCAN in our DFT code: both charges' relaxations, the points of both curves, and the searches for lower electronic states (170 atoms): 352 s on one H100.", "DD-r²SCAN relaxation of the perfect supercell, and band edges in the primitive cell, in our DFT code (170 atoms): 17 s on one H200.", "HISS in our DFT code: both charges' relaxations, the points of both curves, and the searches for lower electronic states (170 atoms): 310 s on one H100.", "HISS relaxation of the perfect supercell, and band edges in the primitive cell, in our DFT code (170 atoms): 51 s on one H200.", "r²SCAN in our DFT code: both charges' relaxations, the points of both curves, and the searches for lower electronic states (170 atoms): 1,486 s on 32 vCPUs (AMD EPYC 9755).", "r²SCAN relaxation of the perfect supercell, and band edges in the primitive cell, in our DFT code (170 atoms): 20 s on 32 vCPUs (AMD EPYC)."]}